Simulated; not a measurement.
{"material": "amorphous SiO₂/largely crystalline HfO₂ with an oxide layer of 75% Pa and 25% Eu", "family": "dipole layers between amorphous silica and largely crystalline hafnia", "design": {"dopant": "Pa", "codopant": "Eu", "share": 25}, "added_cations_1e14_per_cm2": {"Eu": 1.81, "Pa": 5.44}, "method": "Learned potentials made this structure. NEP89 quenched the two films, and PET-MAD relaxed them, and then, with every mass set to 25 u, melted the middle of the stack at 5000 K, held it at 3200 K for 4.5 ps, cooled it to 1400 K in 9 ps and then to 100 K, and relaxed it. r²SCAN in VASP at 420 eV (PAW, Γ point, dipole correction) then relaxed it for up to 12 steps, towards 0.12 eV/Å. Atoms tagged 0 stayed where the potentials put them, and those tagged 2 moved as one body. A threshold shift is the vacuum step of a blank, which is the same stack with a layer of HfO₂, less this stack's. The learned potential is poor for open 4f shells, so it melted Y in place of Eu, and only the DFT relaxation tells the two apart. There Eu is trivalent, with its 4f electrons held in the core, so their levels are left out of the gap. Our DFT code has no PAW file of Eu, Gd or Yb with 4f in the core, so VASP calculated these cells. The undoped ones are our DFT code's.", "check_against_measurements": "This method missed its check: for six elements, differences between mean shifts were 0.32 V off, where 0.25 was allowed and predicting no change gives 0.44. That supports a large change's direction, and not its size. The other quantities are unchecked. No measured shift was compared for Eu. No measured shift was compared for Pa.", "limits": "There is no silicon channel, gate metal or fixed charge, and the layer was put at the interface by hand. The potentials have no explicit long-range electrostatics. PET-MAD's energies favour large dipoles more than r²SCAN's do, so it probably exaggerates differences between layers. The slab's free faces can set its gap. The melt's height is fixed by an assumed volume for each oxide, which the added thickness mostly repeats.", "note": "This is one small glass. Its step scatters from glass to glass by 0.6 to 1.2 V, depending on the layer, so only the mean of many is a prediction. A state's shares are of its weight inside VASP's PAW spheres, and another division would give other shares.", "zero_of_the_shifts": "The blank only adds HfO₂ to HfO₂, which should shift nothing, yet its vacuum step lies 0.26 ± 0.05 V from that of the stack with no layer, for an unknown cause. So the zero of these shifts is unsure by about that much, and those from the blank were mostly more negative than the measured ones.", "threshold_shift_of_all_cells_V": {"mean": -0.34, "standard_error": 0.055, "cells": 128, "mean_from_the_stack_with_no_layer": -0.075}, "r2SCAN": {"vacuum_step_hafnia_less_silica_eV": -0.977, "slab_gap_eV": 2.866, "highest_filled_state_shares": {"O": 0.93, "Si": 0.0, "Hf": 0.04, "Pa": 0.02, "Eu": 0.0}, "lowest_empty_state_shares": {"O": 0.02, "Si": 0.0, "Hf": 0.01, "Pa": 0.97, "Eu": 0.0}, "threshold_shift_V": -0.194, "largest_force_left_eV_per_angstrom": 0.281, "dopants": {"Eu": {"effective_coordination_number": 4.05, "oxygen_bond_angstrom": 2.255, "share_of_its_oxygens_on_Si": 0.5, "share_of_its_oxygens_on_Hf": 0.25}, "Pa": {"effective_coordination_number": 6.28, "oxygen_bond_angstrom": 2.226, "share_of_its_oxygens_on_Si": 0.07, "share_of_its_oxygens_on_Hf": 0.7}}, "Si_O_Si_bridges": 44, "oxygens_on_one_Si": 8, "O_O_bonds": 0}, "structure_from_the_learned_potentials": {"cell_angstrom": [10.5, 10.5, 30.0], "elements": "O O O O O Si Si O O O O O O O Si O O Si O O O Si Si Si Si O O Si O O O Si O Si O O O O O O O Si O O O Si O Si O O Si Si O O Si O Si O O Si Si O O O Si O Si O O Si O Si Hf Hf Hf Hf Hf O O O O Hf O O Hf O Hf Hf Hf O O O O Hf O Hf O O O O O O O O O O O O O O O Hf Hf O Hf O Hf O O O Hf O Hf O O O O Hf O Hf O Hf Hf Hf O O O O O O O O O Hf O O O Pa Pa O O O O O Pa Pa O Pa O O O Eu O Pa Eu O O O O O", "tags": "11101111001111100001111010001011000001101101100001000001001011000110000121212121212221212211122211122221221121121221221211112211111121221221221111111111111111111111111111", "positions_angstrom": [[2.873, 7.555, 13.258], [2.305, 8.675, 11.035], [2.025, 4.565, 10.303], [6.349, 4.383, 5.977], [6.769, 9.119, 9.282], [3.797, 6.232, 12.974], [1.901, 3.967, 11.822], [5.916, 4.665, 11.564], [3.03, 7.819, 6.33], [0.044, 4.913, 8.708], [0.116, 0.393, 9.998], [6.492, 2.156, 12.475], [8.127, 0.78, 10.13], [7.405, 6.797, 12.086], [1.699, 8.467, 12.545], [4.617, 9.996, 6.498], [5.6, 1.878, 5.984], [1.66, 4.864, 8.764], [2.139, 3.711, 7.732], [2.935, 4.888, 12.68], [7.232, 9.686, 11.914], [6.898, 3.4, 11.529], [2.521, 9.341, 9.595], [7.954, 4.515, 6.242], [6.175, 6.239, 11.254], [3.749, 8.804, 8.679], [10.024, 2.492, 7.663], [2.183, 3.877, 6.111], [6.838, 2.97, 9.941], [4.959, 3.397, 8.057], [1.562, 9.724, 13.555], [9.542, 3.165, 12.826], [3.728, 3.622, 5.681], [8.817, 10.15, 6.378], [9.662, 0.844, 5.646], [1.021, 2.878, 5.516], [1.15, 9.013, 8.676], [8.344, 3.934, 12.024], [6.406, 6.568, 9.648], [2.187, 6.271, 8.169], [0.431, 3.99, 12.535], [3.367, 1.367, 11.093], [5.723, 0.973, 8.456], [9.146, 8.84, 10.263], [2.79, 0.41, 9.915], [6.803, 7.678, 8.529], [1.872, 5.429, 5.702], [10.202, 9.527, 9.16], [5.679, 7.827, 7.36], [6.218, 10.349, 20.05], [5.149, 3.364, 6.429], [10.038, 2.383, 6.035], [9.385, 9.998, 7.879], [8.171, 4.303, 7.857], [5.798, 0.552, 6.874], [4.42, 2.333, 10.356], [9.48, 3.697, 8.605], [8.848, 3.365, 5.495], [2.299, 2.385, 11.766], [4.233, 8.568, 7.164], [7.724, 9.754, 10.375], [9.562, 2.951, 10.014], [7.244, 10.468, 6.494], [8.555, 5.945, 5.725], [9.135, 7.288, 6.444], [4.145, 0.5, 12.23], [5.516, 2.41, 9.198], [8.223, 7.359, 7.803], [0.26, 7.228, 6.622], [1.817, 6.752, 6.658], [8.934, 8.699, 5.643], [9.549, 1.448, 10.578], [1.035, 1.258, 24.068], [4.68, 4.597, 19.965], [3.629, 3.008, 22.983], [4.937, 8.364, 20.249], [8.878, 6.508, 22.96], [5.861, 5.232, 18.24], [2.513, 4.757, 22.688], [1.023, 3.003, 20.529], [7.758, 4.759, 22.676], [10.433, 1.254, 20.312], [5.0, 3.012, 24.457], [7.442, 10.002, 24.493], [6.294, 1.257, 24.08], [3.446, 4.252, 18.421], [3.63, 6.51, 22.981], [7.513, 2.731, 15.621], [8.876, 10.008, 22.959], [2.186, 3.006, 24.504], [8.866, 1.162, 18.978], [6.473, 1.954, 17.453], [6.605, 7.926, 19.196], [6.295, 4.758, 24.077], [10.244, 3.008, 24.435], [1.039, 4.756, 24.07], [4.728, 6.786, 11.768], [7.016, 7.297, 16.193], [9.015, 2.921, 20.769], [5.039, 1.264, 22.498], [5.04, 8.258, 22.497], [7.443, 6.508, 24.491], [2.185, 6.508, 24.497], [9.113, 8.124, 18.886], [7.759, 8.258, 22.673], [10.286, 1.262, 22.478], [1.648, 7.877, 15.558], [0.53, 4.444, 18.185], [10.287, 8.262, 22.48], [9.382, 6.529, 20.946], [9.754, 6.491, 16.841], [6.296, 8.256, 24.075], [10.452, 8.22, 20.345], [7.443, 3.009, 24.493], [1.038, 8.259, 24.068], [1.124, 6.688, 19.61], [3.628, 10.011, 22.98], [4.999, 10.011, 24.452], [8.4, 4.896, 19.235], [2.184, 10.009, 24.501], [2.366, 10.023, 18.759], [5.302, 9.504, 16.656], [4.875, 1.332, 20.391], [9.102, 9.931, 20.827], [10.245, 6.509, 24.434], [4.999, 6.51, 24.457], [8.026, 9.975, 17.162], [5.914, 0.338, 13.039], [3.618, 8.512, 18.851], [4.86, 0.997, 16.788], [4.236, 6.461, 20.712], [7.821, 2.893, 18.891], [8.876, 3.009, 22.96], [7.889, 9.748, 19.118], [2.511, 1.26, 22.685], [10.287, 4.756, 22.482], [3.926, 1.028, 18.576], [2.514, 8.262, 22.687], [5.037, 4.763, 22.497], [3.781, 10.098, 20.871], [10.243, 10.014, 24.434], [7.758, 1.258, 22.682], [6.418, 0.915, 14.992], [7.159, 9.225, 15.628], [9.034, 2.97, 14.335], [2.877, 10.232, 16.339], [3.761, 3.008, 20.883], [4.441, 4.875, 16.418], [7.812, 6.413, 17.896], [8.888, 9.229, 14.57], [1.114, 9.943, 20.368], [0.988, 8.869, 17.82], [9.702, 1.648, 12.17], [5.519, 9.104, 14.128], [1.254, 6.664, 17.308], [1.715, 2.884, 17.164], [3.813, 2.61, 16.158], [0.014, 4.74, 20.259], [8.495, 3.5, 17.1], [0.368, 7.606, 12.412], [1.16, 1.294, 18.587], [8.884, 8.107, 12.698], [4.466, 6.168, 14.461], [3.771, 8.437, 15.404], [0.6, 9.958, 15.506], [0.792, 1.687, 15.879], [2.148, 4.814, 16.114], [6.189, 4.137, 15.458], [3.659, 6.843, 16.917], [6.099, 3.006, 19.958]]}, "structure_after_r2SCAN": {"cell_angstrom": [10.5, 10.5, 30.0], "elements": "O O O O O Si Si O O O O O O O Si O O Si O O O Si Si Si Si O O Si O O O Si O Si O O O O O O O Si O O O Si O Si O O Si Si O O Si O Si O O Si Si O O O Si O Si O O Si O Si Hf Hf Hf Hf Hf O O O O Hf O O Hf O Hf Hf Hf O O O O Hf O Hf O O O O O O O O O O O O O O O Hf Hf O Hf O Hf O O O Hf O Hf O O O O Hf O Hf O Hf Hf Hf O O O O O O O O O Hf O O O Pa Pa O O O O O Pa Pa O Pa O O O Eu O Pa Eu O O O O O", "tags": "11101111001111100001111010001011000001101101100001000001001011000110000121212121212221212211122211122221221121121221221211112211111121221221221111111111111111111111111111", "positions_angstrom": [[2.935, 7.593, 13.311], [2.382, 8.543, 10.983], [2.036, 4.55, 10.296], [6.349, 4.383, 5.977], [6.788, 9.112, 9.281], [3.834, 6.251, 12.981], [1.916, 3.988, 11.824], [5.931, 4.64, 11.585], [3.03, 7.819, 6.33], [0.044, 4.913, 8.708], [0.121, 0.39, 9.983], [6.469, 2.081, 12.48], [8.136, 0.759, 10.156], [7.483, 6.753, 12.02], [1.698, 8.231, 12.426], [4.617, 9.996, 6.498], [5.6, 1.878, 5.984], [1.66, 4.864, 8.764], [2.139, 3.711, 7.732], [2.945, 4.93, 12.67], [7.191, 9.643, 11.907], [6.882, 3.345, 11.556], [2.521, 9.316, 9.591], [7.954, 4.515, 6.242], [6.211, 6.21, 11.241], [3.749, 8.804, 8.679], [10.024, 2.492, 7.663], [2.183, 3.877, 6.111], [6.825, 2.944, 9.959], [4.959, 3.397, 8.057], [1.098, 9.483, 13.255], [9.584, 3.119, 12.811], [3.728, 3.622, 5.681], [8.817, 10.15, 6.378], [9.662, 0.844, 5.646], [1.021, 2.878, 5.516], [1.15, 9.013, 8.676], [8.34, 3.853, 12.054], [6.402, 6.551, 9.633], [2.187, 6.271, 8.169], [0.443, 3.981, 12.533], [3.342, 1.352, 11.11], [5.723, 0.973, 8.456], [9.162, 8.828, 10.265], [2.748, 0.378, 9.958], [6.803, 7.678, 8.529], [1.872, 5.429, 5.702], [10.202, 9.527, 9.16], [5.679, 7.827, 7.36], [6.335, 10.159, 19.774], [5.149, 3.364, 6.429], [10.038, 2.383, 6.035], [9.385, 9.998, 7.879], [8.171, 4.303, 7.857], [5.798, 0.552, 6.874], [4.405, 2.294, 10.354], [9.48, 3.697, 8.605], [8.848, 3.365, 5.495], [2.315, 2.403, 11.794], [4.233, 8.568, 7.164], [7.724, 9.738, 10.395], [9.549, 2.943, 10.011], [7.244, 10.468, 6.494], [8.555, 5.945, 5.725], [9.135, 7.288, 6.444], [4.1, 0.462, 12.24], [5.504, 2.403, 9.203], [8.223, 7.359, 7.803], [0.26, 7.228, 6.622], [1.817, 6.752, 6.658], [8.934, 8.699, 5.643], [9.56, 1.438, 10.569], [1.208, 1.074, 23.796], [4.803, 4.426, 19.77], [3.803, 2.824, 22.711], [5.116, 8.182, 19.959], [9.051, 6.324, 22.688], [5.91, 5.02, 18.033], [2.687, 4.572, 22.416], [1.165, 2.698, 19.777], [7.932, 4.574, 22.403], [10.518, 1.015, 20.034], [5.174, 2.828, 24.185], [7.616, 9.818, 24.221], [6.468, 1.072, 23.807], [3.515, 4.028, 18.284], [3.804, 6.325, 22.708], [7.494, 2.638, 15.443], [9.049, 9.823, 22.687], [2.36, 2.821, 24.232], [8.897, 1.046, 18.769], [6.542, 1.844, 17.3], [6.75, 7.732, 18.932], [6.468, 4.573, 23.805], [10.418, 2.823, 24.163], [1.213, 4.571, 23.798], [4.787, 6.791, 11.791], [7.085, 7.195, 16.035], [9.222, 2.766, 20.546], [5.213, 1.08, 22.226], [5.214, 8.074, 22.224], [7.617, 6.324, 24.219], [2.359, 6.324, 24.225], [9.192, 7.888, 18.65], [7.933, 8.073, 22.4], [10.46, 1.077, 22.206], [1.755, 7.928, 15.656], [0.537, 4.318, 17.875], [10.461, 8.078, 22.208], [9.548, 6.359, 20.704], [9.846, 6.375, 16.608], [6.47, 8.071, 23.803], [10.621, 8.013, 20.039], [7.616, 2.825, 24.221], [1.212, 8.075, 23.796], [1.254, 6.295, 19.471], [3.802, 9.827, 22.708], [5.172, 9.827, 24.18], [8.488, 4.751, 19.111], [2.358, 9.824, 24.229], [2.529, 9.824, 18.864], [5.539, 9.419, 16.653], [5.045, 1.168, 20.159], [9.239, 9.728, 20.516], [10.419, 6.325, 24.162], [5.172, 6.325, 24.184], [8.304, 9.833, 16.926], [5.876, 0.237, 12.994], [3.927, 8.466, 18.47], [4.936, 0.842, 16.632], [4.376, 6.307, 20.448], [7.881, 2.782, 18.68], [9.05, 2.824, 22.688], [8.02, 9.546, 18.861], [2.685, 1.076, 22.413], [10.461, 4.572, 22.21], [3.956, 0.924, 18.414], [2.688, 8.077, 22.415], [5.211, 4.578, 22.225], [3.907, 9.896, 20.597], [10.416, 9.829, 24.162], [7.932, 1.073, 22.41], [6.473, 0.799, 14.907], [7.265, 9.111, 15.477], [9.104, 2.866, 14.32], [3.165, 10.196, 15.994], [3.9, 2.811, 20.644], [4.48, 4.632, 16.241], [7.925, 6.186, 17.654], [8.954, 9.143, 14.416], [1.239, 9.807, 20.383], [1.218, 8.428, 18.182], [9.759, 1.614, 12.156], [5.52, 9.027, 14.116], [1.355, 6.37, 17.118], [1.836, 2.619, 17.256], [3.859, 2.473, 16.078], [0.082, 4.542, 20.008], [8.294, 3.663, 16.909], [0.56, 7.134, 12.19], [1.156, 0.722, 18.238], [9.122, 7.96, 12.572], [4.51, 6.11, 14.461], [3.94, 8.294, 15.557], [0.518, 9.924, 15.322], [0.886, 1.643, 15.815], [2.264, 4.565, 16.015], [6.134, 3.941, 15.11], [3.618, 6.57, 16.864], [6.238, 2.834, 19.801]]}, "run_times": ["melt and quench of 2 cells with the learned potential PET-MAD, 64 runs (170 atoms): 2,748 to 5,863 s each on 4 vCPUs (AMD EPYC, Intel Xeon).", "r²SCAN relaxation in VASP, 128 runs (170 atoms): 1,240 to 6,112 s each on 16 vCPUs (AMD EPYC, Intel Xeon).", "HSE06 single point in VASP, 4 runs (170 atoms): 1,778 to 3,280 s each on 16 vCPUs (AMD EPYC)."]}